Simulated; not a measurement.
{"series": "Loss of H from SnHₙI₄₋ₙ as a radical, in the gas", "what_changes": "the number of H ligands, n", "about": "These values are gathered from the members' own records, and the series may have further members that aren't given here. A pair of members is compared in the methods that have both. The methods disagree on it if two put it in opposite orders, each by more than any stated margin, and it's otherwise too close to tell if one is within that margin. Signs are counted likewise. A percentage is null where the mean size is within the margin. Agreement between methods doesn't show that they're right.", "quantities": [{"quantity": "the reaction's enthalpy at 298 K, in kJ/mol", "methods_and_checks": ["Single points, in Gaussian bases, on PBE0-D3(BJ) structures, with shared vibrational and spin–orbit terms. CCSD(T) is in a triple-zeta basis, with MP2's correction to quadruple zeta. A member may never have been made. The check that follows covers only the members that are marked as within it. On 36 measured main-group bond enthalpies (nearly all to H, halogens or alkyls, and none of them to Ga or In), ωB97M-V is off by a mean of 10 kJ/mol (3.1%), and passes the marks that were set beforehand."], "members": [{"member": "SnHI3", "note": "It's within the check.", "ωB97M-V": 267.2, "PBE0-D3(BJ)": 249.4, "r²SCAN-D4": 246.9, "ωB97M(2)": 270.7, "CCSD(T)": 268.3}, {"member": "SnH2I2", "note": "It's within the check.", "ωB97M-V": 288.0, "PBE0-D3(BJ)": 272.9, "r²SCAN-D4": 270.7, "ωB97M(2)": 291.7, "CCSD(T)": 290.5}, {"member": "SnH3I", "note": "It's within the check.", "ωB97M-V": 304.9, "PBE0-D3(BJ)": 292.4, "r²SCAN-D4": 291.6, "ωB97M(2)": 308.3, "CCSD(T)": 307.9}], "agreement": {"margin": 4.0, "all methods": {"on_each_member's_sign": {"agree": 3, "disagree": 0}, "on_each_pair's_order": {"agree": 3, "disagree": 0}}, "PBE0-D3(BJ) against ωB97M-V": {"on_each_member's_sign": {"agree": 3, "disagree": 0}, "on_each_pair's_order": {"agree": 3, "disagree": 0}, "mean_difference": -15.1, "mean_absolute_difference_as_percent_of_the_mean_size": 5.3, "mean_absolute_difference_in_changes_between_members_as_percent_of_their_mean_size": 14.1}, "r²SCAN-D4 against ωB97M-V": {"on_each_member's_sign": {"agree": 3, "disagree": 0}, "on_each_pair's_order": {"agree": 3, "disagree": 0}, "mean_difference": -17.0, "mean_absolute_difference_as_percent_of_the_mean_size": 5.9, "mean_absolute_difference_in_changes_between_members_as_percent_of_their_mean_size": 18.6}, "ωB97M(2) against ωB97M-V": {"on_each_member's_sign": {"agree": 3, "disagree": 0}, "on_each_pair's_order": {"agree": 3, "disagree": 0}, "mean_difference": 3.53, "mean_absolute_difference_as_percent_of_the_mean_size": 1.2, "mean_absolute_difference_in_changes_between_members_as_percent_of_their_mean_size": 0.8}, "CCSD(T) against ωB97M-V": {"on_each_member's_sign": {"agree": 3, "disagree": 0}, "on_each_pair's_order": {"agree": 3, "disagree": 0}, "mean_difference": 2.2, "mean_absolute_difference_as_percent_of_the_mean_size": 0.8, "mean_absolute_difference_in_changes_between_members_as_percent_of_their_mean_size": 5.0}}}, {"quantity": "the length of the bond that breaks, in Å", "methods_and_checks": ["Relaxed in PBE0-D3(BJ), in the DFT code. On 33 measured gas-phase bond lengths, PBE0-D3(BJ) is off by a mean of 0.009 Å (0.5%), and passes the marks that were set beforehand."], "members": [{"member": "SnHI3", "PBE0-D3(BJ)": 1.703}, {"member": "SnH2I2", "PBE0-D3(BJ)": 1.702}, {"member": "SnH3I", "PBE0-D3(BJ)": 1.703}]}]}